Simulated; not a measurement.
{"formula": "Cs6Au2I3Br", "space_group": "C2/m", "property": "relaxed structure and formation energy", "method": {"name": "r²SCAN+rVV10", "program": "our DFT code"}, "notes": ["A learned potential took the relaxation's first steps, and DFT finished it. No distortion of lower symmetry was looked for, except any that an order of spins or orbitals brings, so the crystal may be unstable against one.", "The values with spin–orbit coupling rest on a further run, with no atom moved. All the others leave it out. In our tests on six compounds, our DFT code and VASP differed by 0.01 eV per atom on average in the coupling's effect on the formation energy.", "The hull is built from a list of measured and predicted phases of these elements, in the same method. Most of those were relaxed by a learned potential and then loosely by DFT, which in a few left the potential's cell as it was.", "In our tests the cohesive energies of 22 transition metals missed by 0.4 eV per atom on average, and a compound carries its elements' errors in proportion.", "A label such as Cs1 counts that element's sites, in the structure's order.", "The formation energy is relative to bcc Cs, fcc Au, solid I₂ and solid Br₂.", "Our list of phases has no other structure of this formula, so none was compared.", "In our tests on compounds of Rh, Ir, Pd, Pt or Au with oxygen or a halogen, the gap in r²SCAN+rVV10 was typically 30 to 50% narrower than HSE06's, which may itself be too wide."], "values": {"formation_energy_eV_per_atom": -1.283, "energy_above_hull_meV_per_atom": 69, "cohesive_energy_eV_per_atom": 2.79, "band_gap_eV": 3.63, "gap_is_direct": false, "least_direct_gap_eV": 3.65, "density_g_per_cm3": 4.48, "volume_Å3_per_atom": 51.06, "magnetic_order": "none", "formation_energy_with_spin_orbit_eV_per_atom": -1.254, "band_gap_with_spin_orbit_eV": 3.54, "least_direct_gap_with_spin_orbit_eV": 3.54, "dimensions_of_bonding": 3, "is_polar": false, "nearest_neighbours_Å": {"Cs–Au": 3.62, "Cs–Br": 3.62, "Cs–I": 3.8}, "neighbours": {"Cs1": "2 Au at 3.62 Å, 1 Br at 3.62 Å and 3 I at 3.80 Å", "Cs2": "2 Au at 3.62 Å, 1 Br at 3.62 Å and 3 I (1 at 3.80 and 2 at 3.81 Å)", "Au": "6 Cs at 3.62 Å [octahedron]", "I1": "6 Cs (2 at 3.80 and 4 at 3.81 Å) [ICs₆ octahedron]", "I2": "6 Cs (4 at 3.80 and 2 at 3.81 Å) [ICs₆ octahedron]", "Br": "6 Cs at 3.62 Å [BrCs₆ octahedron]"}, "lowest_mixture_of_other_formulas": [{"formula": "CsI", "space_group": "Pm-3m", "share_of_atoms": 0.5, "formation_energy_eV_per_atom": -1.802, "structure_is_from": "the Materials Project"}, {"formula": "CsAu", "space_group": "Cmcm", "share_of_atoms": 0.333, "formation_energy_eV_per_atom": -0.321, "structure_is_from": "Alexandria"}, {"formula": "CsBr", "space_group": "Pm-3m", "share_of_atoms": 0.167, "formation_energy_eV_per_atom": -2.06, "structure_is_from": "the Materials Project"}], "energy_above_that_mixture_meV_per_atom": 69}, "structure": {"cell": {"a": 9.091, "b": 15.747, "c": 9.08, "beta": 109.5}, "sites": [["Cs", "4i", 0.2435, 0, 0.231], ["Cs", "8j", 0.2439, 0.3332, 0.2313], ["Au", "4g", 0, 0.1667, 0], ["I", "2c", 0, 0, 0.5], ["I", "4h", 0, 0.3335, 0.5], ["Br", "2b", 0, 0.5, 0]], "relaxed_in": "r²SCAN+rVV10", "before_relaxation": {"source": "a calculated one from the Alexandria database", "space_group": "C2/m", "cell": {"a": 9.333, "b": 16.163, "c": 9.363, "beta": 109.39}, "sites": [["Cs", "4i", 0.2479, 0, 0.2367], ["Cs", "8j", 0.2445, 0.3344, 0.2359], ["Au", "4g", 0, 0.1664, 0], ["I", "2c", 0, 0, 0.5], ["I", "4h", 0, 0.3326, 0.5], ["Br", "2b", 0, 0.5, 0]]}}, "notes_on_the_results": {"notes": ["The CsAu in the mixture lies 4 meV per atom below a measured form, which is in space group Pm-3m (COD 1517937).", "No moments survive from a start with parallel spins.", "The band gap is indirect, from a point near k = (0.15, 0.04, −0.23) to the zone-boundary point k = (0, 0, 0.5). At their nearest, the two edges' k-points lie 0.26 Å⁻¹ apart. The least direct gap lies at the zone-boundary point k = (0, 0, 0.5). Here k is in the reciprocal axes of the conventional cell."], "on_the_method": {"known_error": "On compounds with a large volume per atom in our tests, it missed measured formation enthalpies by 0.06 eV per atom and volumes by 1.7% on average. Its competing phases and elements may have used any of our builds. Put on one zero, their energies agreed within 0.13 meV per atom in nine of ten, but about one magnetic run in fifty ended in another state."}}, "run_times": {"relaxation_and_ground_state": ["The learned potential PET-MAD, first guess at the structure, which DFT may not use (12 atoms): 10 s on 4 vCPUs (Intel Xeon).", "Our DFT code, r²SCAN+rVV10 single point (12 atoms, 3×3×3 k-mesh, spin-polarised): 6 s on 16 vCPUs (AMD EPYC).", "Our DFT code, r²SCAN+rVV10 single point (12 atoms, 18 k-points): 18 s on 4 vCPUs (Intel Xeon).", "Our DFT code, r²SCAN+rVV10 relaxation, 2 runs (12 atoms): 8 s (3×3×3 k-mesh, 6 steps) and 12 s (4×4×4 k-mesh, 2 steps) on 16 vCPUs.", "Our DFT code, r²SCAN+rVV10 single point with band energies, 3 runs (12 atoms, 3×3×3 k-mesh): from 7 s (bands at 34 k-points) to 9 s (bands at 66 k-points) on 16 vCPUs (AMD EPYC), summing to 24 s.", "Our DFT code, r²SCAN+rVV10+SOC single point with band energies (12 atoms, 18 k-points, bands at 11 k-points): 24 s on 16 vCPUs (Intel Xeon).", "Together these used 22 vCPU-minutes."]}}